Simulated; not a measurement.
{"formula": "FeRh12Pt3", "space_group": "P4/mmm", "property": "magnetocrystalline anisotropy and orbital moments", "method": {"name": "r²SCAN with spin–orbit coupling, in the projected form, by second variation, summed by tetrahedra", "program": "dft", "known_error": "On 20 ferromagnetic metals in our tests, given their measured structures and orders, it had the measured easy direction for 16 and the anisotropy constant within a factor of two for 10, but another order can reverse its sign. r²SCAN has no unique form for spins that can tilt. On 60 random magnets with small cells, in the DFT code but with smearing, older PAW data and coarser k-meshes, the spin–orbit part in its multicollinear form, which we trust less, differed from the projected form's by a median of 21%, and had the other sign for 6. In the projected form, second variation came within 10% of self-consistent runs for 56 of the 58 of those that had both."}, "notes": ["With so heavy an element, second variation can be a third off a self-consistent result.", "The anisotropy is for 0 K, and includes the dipolar energy. We haven't tested the orbital moments against measurements.", "An element's sites are numbered as they come in the structure.", "The remaining notes are on the crystal's structure and ground state.", "r²SCAN puts the magnetic metals Cr, Fe and Co too low in energy beside many of their compounds, so one that has been made can seem unstable, most of all where that element is among its competing phases.", "r²SCAN can give a metal moments that are too large, or that the real one lacks, and can choose the wrong order."], "caution": "The crystal's structure or ground state is in some doubt; see the notes after the results.", "structure": {"cell": {"a": 3.824, "c": 15.271}, "sites": [["Fe", "1a", 0, 0, 0], ["Rh", "1c", 0.5, 0.5, 0], ["Rh", "1d", 0.5, 0.5, 0.5], ["Rh", "2h", 0.5, 0.5, 0.2476], ["Rh", "4i", 0, 0.5, 0.1213], ["Rh", "4i", 0, 0.5, 0.3739], ["Pt", "1b", 0, 0, 0.5], ["Pt", "2g", 0, 0, 0.2494]], "relaxed_in": "r²SCAN", "starting_structure": "a calculated one from the Alexandria database"}, "values": {"anisotropy_constant_MJ_per_m3": 0.82, "anisotropy_energy_meV_per_magnetic_atom": 1.1, "easy_axis": "c", "direction_is_clear_of_the_k_point_error": true, "spin_magnetisation_T": 0.16, "orbital_moments_μB": {"spins along c": {"Fe": 0.039, "Rh1": 0.018, "Rh2": 0.018, "Rh3": 0.011, "Rh4": 0.008, "Rh5": 0.014, "Pt1": 0.0, "Pt2": 0.005}, "spins along [110]": {"Fe": 0.047, "Rh1": 0.016, "Rh2": 0.023, "Rh3": 0.008, "Rh4": 0.008, "Rh5": 0.016, "Pt1": -0.011, "Pt2": 0.021}}}, "ground_state": {"method": "r²SCAN", "program": "dft", "energy_above_hull_meV_per_atom": 35, "magnetic_order": "ferromagnetic", "kind_of_order_is_decided_in_this_method": false}, "notes_on_the_results": {"notes": ["Spin–orbit coupling is added to the collinear state by second variation. In r²SCAN the spin moments within atomic spheres are Fe 3.38, Rh1 0.31, Rh2 −0.17, Rh3 −0.03, Rh4 0.18, Rh5 −0.19, Pt1 −0.08, Pt2 −0.09 μB. The magnetic atoms are taken to be those of Fe.", "The easy axis is c. Spins at right angles to it, along [110], cost 1.14 meV per magnetic atom more, so K = 0.82 MJ/m³, to within about 0.18 from the k-points and how they are summed.", "In meV per magnetic atom, the energy along [110] less that along c is made of +0.74 from spin–orbit coupling in second variation with smearing, +0.49 from removing the smearing and −0.09 from the dipolar fields between the atoms (without a sample's shape). Half the change in each element's spin–orbit energy is Fe −0.16, Rh +0.27, Pt +0.20. That splits what two elements cause together equally between them, and would add up to the first part if second order were exact. Here the shares add up to +0.31, which is far from it, so they are at best a rough guide to which element causes the anisotropy.", "Orbital moments are means over a site's atoms, projected on orthogonalised (Löwdin) atomic orbitals, in second variation, and positive where parallel to the atom's spin.", "The anisotropy field 2|K|/M would be 12.9 T and the hardness 6.37, but no field, magnetic hardness or energy product is given as a value where μ₀M is under 0.2 T.", "The dipolar part is summed over the spin density of the run without spin–orbit coupling. It leaves out each atom's field on itself, taking an atom to be all the points that lie nearest to it.", "In its projected form, r²SCAN sees the spin density only along the direction that is being tested, so a tilt of the spins away from that direction has no exchange field.", "By the DFT code's own check, second variation's spin–orbit part may be off even in sign, through terms of higher order in the coupling or too coarse a k-mesh.", "The finest k-mesh has 5,400 points. The directions' energies are summed on it by tetrahedra, which have no smearing but converge more slowly with the k-mesh. The density, the spin and orbital moments and the elements' shares have a Gaussian smearing of 0.1 eV. The PAW data and the cutoff, of 627 eV, are the defaults of the DFT code.", "The remaining notes are on the crystal's structure and ground state.", "The magnetic order is undecided, since the lowest states are too close to rank with confidence."]}, "run_times": {"this_property": ["r²SCAN single point (16 atoms, 200 k-points, spin-polarised): 36 s on 8 vCPUs (Intel Xeon).", "NumPy and SciPy, dipolar sum over the spin density: 7 s on 8 vCPUs (Intel Xeon).", "r²SCAN single point with force-theorem magnetic anisotropy, continued from the converged state, 2 runs (16 atoms, 200 k-points, spin-polarised): 4.5 min (1,600-point k-mesh for the non-self-consistent bands) and 9.4 min (5,400-point k-mesh for the non-self-consistent bands) on 8 vCPUs (Intel Xeon).", "Together these used 2.0 vCPU-hours."]}}